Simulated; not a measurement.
{"formula": "MnAl2Te4", "space_group": "I-42m", "property": "surface energy and band edges", "of": {"face": "(1 0 1)", "termination": "Te, with Al at 0.76 Å beneath it as cut"}, "method": {"name": "r²SCAN+rVV10 on a slab, with HSE06 for the band edges that are marked so", "program": "dft", "known_error": "Magnets with a gap are untested, and on ten faces of other crystals ionisation energies were on average 0.8 eV too low in r²SCAN and 0.4 eV off in HSE06, and up to 1.7 and 1.1 too low."}, "notes": ["The slab was started in the crystal's magnetic order, and no other was tried at the face.", "The band edges are the crystal's own, and leave out the face's states in the gap.", "The moments are sizes, for each element's outermost atoms, however deep those lie. Each is within a sphere whose radius is about 0.4 of its atom's shortest bond, so a change in that bond at the face changes the value by that alone.", "The cut breaks 4.9 Al–Te (2.64 Å) bonds per nm², for the two new faces together.", "The slab's atoms weren't shaken in DFT, so any distortion that orders the orbitals at the face may have been missed. In our tests with a U on six faces whose ions have a choice of orbitals, shaking lowered two surface energies, by 12 and 23%.", "The slab is bare and stoichiometric. A learned potential (PET-OMat) chose its cut and starting positions, from which r²SCAN+rVV10 relaxed it, with its middle held. A reconstruction may have been missed.", "The remaining notes are on the crystal's structure and ground state.", "A real form can lie above another if it is made at high pressure or temperature. DFT can also misrank two forms, as r²SCAN puts rutile above anatase, and hcp Co above bcc.", "Without a U, the gap in r²SCAN+rVV10 of a compound with moments on an open d shell can be several times too narrow.", "With spin–orbit coupling a gap in r²SCAN+rVV10 is usually too narrow, so it needn't be nearer the real one than the gap without.", "r²SCAN+rVV10 can choose the wrong magnetic order, or give one to a crystal that really has none."], "caution": "The crystal's structure or ground state is in some doubt; see the notes after the results.", "structure": {"cell": {"a": 5.928, "c": 12.443}, "sites": [["Mn", "2a", 0, 0, 0], ["Al", "4d", 0, 0.5, 0.25], ["Te", "8i", 0.2306, 0.2306, 0.3783]], "relaxed_in": "r²SCAN+rVV10", "starting_structure": "a calculated one from the Materials Project", "slab": {"atoms": 28, "thickness_A": 21.4, "surface_cell": {"a": 5.93, "b": 7.5, "gamma": 113.3}}}, "values": {"surface_energy_J_per_m2": 0.53, "ionisation_energy_eV": 5.78, "electron_affinity_eV": 4.37, "ionisation_energy_hse06_eV": 6.08, "electron_affinity_hse06_eV": 4.1, "gap_at_face_eV": 1.23, "filled_surface_states_above_valence_top_eV": 0.17, "tensile_surface_stress_averaged_over_directions_N_per_m": 0.1, "outer_atoms_move_out_from_slab_middle_A": {"Te": 0.11}, "moment_within_spheres_of_topmost_atoms_μB": {"Mn": 4.34}, "their_moment_within_spheres_in_the_crystal_μB": {"Mn": 4.35}}, "ground_state": {"method": "r²SCAN+rVV10", "program": "dft", "energy_above_hull_meV_per_atom": 10, "magnetic_order": "antiferromagnetic"}, "notes_on_the_results": {"notes": ["The values leave out spin–orbit coupling, which takes the crystal's gap from 1.41 to 1.24 eV, and can move both band edges.", "The remaining notes are on the crystal's structure and ground state.", "The crystal lies 10 meV per atom above another structure of this formula, one built by analogy with a form of MnIn₂Te₄, in space group I-4."]}, "run_times": {"this_property": ["The learned potential PET-OMat, first guess at the structure, which DFT may not use (14 atoms): 12 s on 4 vCPUs (AMD EPYC).", "The learned potential PET-OMat, screening and relaxations of candidate slabs, 4 runs (at most 96 atoms): from 40 s (1 face) to 4.1 min (13 faces) on 16 vCPUs, summing to 6.8 min.", "r²SCAN+rVV10 relaxation in a fixed cell, 9 runs (spin-polarised, cell with vacuum): from 31 s (14 atoms, 9 k-points, 5 steps) to 45 min (84 atoms, 14 k-points, 25 steps) on 16 vCPUs (Intel Xeon), summing to 62 min.", "r²SCAN+rVV10 single point, 20 runs (spin-polarised): from 9 s (14 atoms, 28 k-points) to 12 min (84 atoms, 30 k-points, cell with vacuum) on 16 vCPUs (Intel Xeon), summing to 39 min.", "r²SCAN+rVV10 single point (14 atoms, 6 k-points, spin-polarised, cell with vacuum): 39 s on 4 vCPUs (Intel Xeon).", "r²SCAN+rVV10 single point with band energies, 4 runs (spin-polarised, cell with vacuum): from 2.2 min (28 atoms, 12 k-points, bands at 29 k-points) to 25 min (84 atoms, 30 k-points, bands at 13 k-points) on 16 vCPUs (Intel Xeon), summing to 34 min.", "r²SCAN+rVV10 single point with band energies (14 atoms, 25 k-points, bands at 1 k-point, spin-polarised): 24 s on 4 vCPUs (Intel Xeon).", "HSE06 single point with band energies (14 atoms, 25 k-points, bands at 7 k-points, spin-polarised): 89 s on 16 vCPUs (AMD EPYC).", "HSE06 single point, 4 runs (spin-polarised, cell with vacuum): from 99 s (14 atoms, 6 k-points) to 12 min (56 atoms, 4 k-points) on 16 vCPUs (Intel Xeon), summing to 23 min.", "Together these used 44 vCPU-hours.", "These runs were for 5 cuts of its faces together."]}}